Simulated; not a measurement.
{"formula": "MnSnO3", "space_group": "Pnma", "property": "refractive index and optical absorption", "method": {"name": "r²SCAN+U by independent particles, moved to HSE06's gap, without excitons, local fields, phonons or spin–orbit coupling", "program": "dft", "known_error": "We have no test on magnets, and in our tests on 54 other crystals with direct gaps over 1.2 eV, it missed the refractive index measured below the gap by 3% on average."}, "notes": ["In a magnet one shift for all transitions is crude, and those within an ion's own shell, which colour many such crystals, are missing.", "The onsets share the error of HSE06's gap. In our tests on eight chalcogenides of divalent manganese, HSE06 missed the measured gap by 0.3 eV on average, and was about 1 eV too narrow in the one oxide.", "The remaining notes are on the crystal's structure and ground state.", "In our tests on oxides of divalent Mn or Ni, the gap in r²SCAN with a U was mostly too narrow, by up to 1.8 eV.", "r²SCAN+U can choose the wrong magnetic order, or give one to a crystal that really has none."], "caution": "The crystal's structure or ground state is in some doubt; see the notes after the results.", "values": {"refractive_index_at_long_wavelengths": 2.01, "electronic_permittivity": 4.05, "refractive_index_at_589_nm": 2.06, "refractive_index_at_589_nm_by_polarisation": {"along a": 2.06, "along b": 2.06, "along c": 2.07}, "birefringence_at_long_wavelengths": 0.01, "birefringence_at_589_nm": 0.008, "abbe_number": null, "onset_of_direct_absorption_at_1_per_μm_eV": 3.1, "onset_above_band_gap_eV": 0.62, "onset_of_direct_absorption_at_10_per_μm_eV": 4.56, "direct_absorption_at_589_nm_per_μm": 0, "efficiency_of_an_ideal_solar_cell_0.5_μm_thick_by_direct_absorption_percent": 3.5}, "structure": {"cell": {"a": 5.494, "b": 7.813, "c": 5.354}, "sites": [["Mn", "4c", 0.0452, 0.25, 0.4924], ["Sn", "4a", 0, 0, 0], ["O", "4c", 0.4326, 0.25, 0.6255], ["O", "8d", 0.1858, 0.5669, 0.6811]], "relaxed_in": "r²SCAN+U (U = 1.7 eV on Mn)", "starting_structure": "a calculated one from the Open Quantum Materials Database"}, "ground_state": {"method": "r²SCAN+U", "program": "dft", "energy_above_hull_meV_per_atom": 28, "magnetic_order": "antiferromagnetic"}, "notes_on_the_results": {"notes": ["Every transition is moved up by 0.85 eV, which makes the least direct gap 2.51 eV, as in HSE06. The band gap in HSE06 is 2.48 eV, and without phonons nothing is absorbed between the two.", "The transition across r²SCAN+U's least direct gap, at Γ, is forbidden or nearly so: its Kane energy 2|p|²/m is under 0.01 eV. The first transition at that point whose mean Kane energy is 1 eV or more lies 1.19 eV higher.", "Direct absorption that is under 1 per μm, but can still matter in a thick piece, begins at the least direct gap of 2.51 eV.", "Some polarisation reaches 1 per μm at 2.97 eV, and at 3.52 eV all of them do, a spread of 0.56 eV. By axis, it is first reached at 3.52 eV along a, 3.06 eV along b and 2.97 eV along c.", "Up to 10 eV, the mean ε₂, smoothed, has a peak of 4.3 at 8.2 eV.", "The mean index rises by 0.0455 from 656 to 486 nm, for an Abbe number of 23.4, which doesn't count, since the crystal absorbs at or near those wavelengths.", "Sunlight (AM1.5G) offers 6.4 mA/cm² above the band gap of 2.48 eV, of which a film 500 nm thick on a mirror, with no reflection at its front, absorbs 1.8. With only the radiative loss of a perfect absorber with that gap, a film's efficiency would be 3.5%.", "The remaining notes are on the crystal's structure and ground state.", "Another structure of this formula, a measured one (COD 1004021) in space group R-3, lies 26 meV per atom below the crystal."]}, "run_times": {"this_property": ["HSE06 single point with band energies (20 atoms, 32 k-points, bands at 1 k-point, spin-polarised): 3.7 min on 16 vCPUs (AMD EPYC).", "r²SCAN+U single point with independent-particle optics, 2 runs (20 atoms, 180 k-points, spin-polarised): 52 s (1 k-point for the optics, 48 empty bands) and 26 min (74 empty bands) on 16 vCPUs.", "Together these used 8.1 vCPU-hours."]}}